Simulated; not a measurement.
{"formula": "LaAg3S3", "space_group": "R-3", "property": "phonon spectrum", "method": {"name": "harmonic phonons by finite displacements in r²SCAN", "program": "The DFT code for the forces and phonopy 4.13 for the interpolation, with our own scripts for the force constants and sums", "known_error": "In our tests of r²SCAN on insulators without moments, the highest optical frequency at Γ, without any longitudinal shift, was typically 1.3% from the measured one (91 crystals) and the entropy at 298 K 1.2% (62), with nine in ten within about 6 and 4%, but one soft polar mode was 30% too low."}, "notes": ["The force constants are from frozen waves at 4 distinct wavevectors, on a superlattice that is at least 14 Å across.", "The LO–TO splitting is from Born charges and ε∞ found by perturbation theory with r²SCAN.", "The optical frequencies at Γ are without the shift of the longitudinal modes.", "The sums over the modes are given whether or not the crystal survives to each temperature, and leave out anharmonicity and thermal expansion.", "An instability between the calculated wavevectors could be missed, as could a weak one to a uniform strain.", "The Debye temperature is that of a Debye spectrum with the same mean frequency, and can lie far from the usual one, which rests on the sound waves.", "The dispersion's lines are in the reciprocal axes of the conventional cell, and run from Γ up to the wave that doubles the primitive cell. A point with * is interpolated, which is least sure for the lowest branches, and can make a real mode imaginary. At ζ = 0 the longitudinal modes have their shift for that direction.", "Wavevectors q are in the reciprocal axes of the conventional cell.", "The remaining notes are on the crystal's structure and ground state.", "r²SCAN puts Cu's and Ag's filled d levels too high, so such a compound's gap is typically 0.6 to 1.1 eV too narrow, and can close."], "structure": {"cell": {"a": 7.349, "c": 20.6}, "sites": [["Ag", "18f", 0.0022, 0.3215, 0.1234], ["La", "6c", 0, 0, 0.3337], ["S", "18f", 0.0016, 0.348, 0.9212]], "relaxed_in": "r²SCAN", "starting_structure": "a calculated one from the Alexandria database"}, "values": {"has_imaginary_modes": false, "highest_frequency_cm-1": 292, "optical_frequencies_at_gamma_cm-1": [40, 46, 46, 46, 54, 54, 56, 56, 63, 66, 66, 68, 77, 77, 80, 86, 88, 88, 110, 126, 126, 162, 174, 174, 179, 179, 200, 212, 212, 217, 224, 224, 252, 252, 258, 258, 258, 274, 288], "highest_longitudinal_frequency_at_gamma_cm-1": 289, "frequencies_at_zone_boundary_cm-1": {"q = (1/2, 0, 1/2)": [31, 36, 40, 42, 46, 49, 50, 53, 55, 57, 60, 61, 64, 66, 67, 74, 77, 77, 83, 97, 102, 111, 116, 129, 171, 174, 182, 182, 184, 200, 211, 214, 224, 235, 237, 241, 245, 256, 262, 266, 280, 289], "q = (0, 1/2, 1)": [32, 39, 40, 44, 46, 48, 50, 53, 54, 56, 57, 61, 62, 67, 68, 74, 79, 81, 85, 100, 102, 111, 115, 128, 173, 179, 179, 184, 189, 193, 214, 221, 228, 231, 234, 241, 245, 257, 260, 263, 281, 288], "q = (0, 0, 3/2)": [34, 34, 38, 41, 41, 47, 48, 48, 56, 56, 63, 66, 69, 69, 69, 71, 71, 80, 85, 99, 99, 110, 127, 127, 170, 170, 186, 186, 191, 197, 215, 215, 220, 220, 248, 251, 251, 258, 258, 259, 283, 292]}, "dispersion_cm-1": {"(ζ, 0, 0)": {"ζ = 0": [0, 0, 0, 40, 46, 46, 46, 54, 54, 55, 55, 63, 66, 67, 68, 77, 77, 80, 86, 88, 89, 111, 126, 126, 162, 174, 179, 179, 196, 200, 212, 217, 224, 224, 242, 252, 258, 258, 258, 274, 277, 288], "ζ = 3/4*": [33, 36, 39, 43, 45, 48, 48, 51, 55, 59, 60, 62, 65, 67, 70, 72, 76, 77, 84, 93, 99, 112, 122, 128, 173, 176, 181, 184, 189, 197, 210, 218, 219, 229, 244, 246, 251, 255, 258, 272, 273, 291], "ζ = 3/2": [32, 39, 40, 44, 46, 48, 50, 53, 54, 56, 57, 61, 62, 67, 68, 74, 79, 81, 85, 100, 102, 111, 115, 128, 173, 179, 179, 184, 189, 193, 214, 221, 228, 231, 234, 241, 245, 257, 260, 263, 281, 288]}, "(ζ, ζ, 0)": {"ζ = 0": [0, 0, 0, 40, 46, 46, 46, 54, 54, 55, 55, 63, 66, 67, 68, 77, 77, 80, 86, 88, 89, 111, 126, 126, 162, 174, 179, 179, 196, 200, 212, 217, 224, 224, 242, 252, 258, 258, 258, 274, 277, 288], "ζ = 1/3*": [35, 38, 40, 42, 46, 49, 50, 53, 55, 57, 58, 62, 63, 65, 69, 72, 75, 78, 83, 104, 106, 110, 113, 127, 174, 174, 179, 182, 188, 196, 215, 218, 223, 230, 235, 238, 249, 255, 262, 264, 284, 287], "ζ = 1/2": [32, 39, 40, 44, 46, 48, 50, 53, 54, 56, 57, 61, 62, 67, 68, 74, 79, 81, 85, 100, 102, 111, 115, 128, 173, 179, 179, 184, 189, 193, 214, 221, 228, 231, 234, 241, 245, 257, 260, 263, 281, 288]}, "(0, 0, ζ)": {"ζ = 0": [0, 0, 0, 40, 46, 46, 46, 54, 54, 55, 55, 63, 66, 66, 68, 77, 77, 80, 86, 88, 88, 113, 126, 126, 174, 174, 179, 179, 195, 200, 212, 212, 224, 224, 252, 252, 258, 258, 258, 268, 274, 289], "ζ = 3/4*": [21, 21, 39, 45, 45, 45, 47, 50, 50, 56, 56, 63, 67, 67, 69, 73, 73, 80, 85, 94, 94, 112, 127, 127, 172, 172, 183, 183, 192, 200, 214, 214, 222, 222, 251, 251, 253, 258, 258, 261, 280, 291], "ζ = 3/2": [34, 34, 38, 41, 41, 47, 48, 48, 56, 56, 63, 66, 69, 69, 69, 71, 71, 80, 85, 99, 99, 110, 127, 127, 170, 170, 186, 186, 191, 197, 215, 215, 220, 220, 248, 251, 251, 258, 258, 259, 283, 292]}}, "density_of_states": {"bin_width_cm-1": 20, "percent_of_modes": [0, 6, 19, 16, 6, 6, 3, 0, 6, 8, 5, 7, 9, 5, 4]}, "mean_frequency_cm-1": 136, "mean_frequency_by_element_cm-1": {"Ag": 67, "La": 108, "S": 214}, "debye_temperature_of_the_mean_frequency_K": 260, "widest_gap_cm-1": 33, "branch_groups": [{"branches": 24, "range_cm-1": [0, 129], "kinetic_energy_percent": {"Ag": 71, "La": 23}}, {"branches": 6, "range_cm-1": [162, 202], "kinetic_energy_percent": {"S": 88}}, {"branches": 12, "range_cm-1": [208, 292], "kinetic_energy_percent": {"S": 94}}], "zero_point_energy_meV_per_atom": 25.2, "vibrational_free_energy_meV_per_atom": {"50 K": 24, "100 K": 17, "200 K": -10, "298 K": -48, "600 K": -208, "1000 K": -479}, "vibrational_entropy_J_per_K_mol_atoms": {"50 K": 8.1, "100 K": 18.2, "200 K": 32.4, "298 K": 41.6, "600 K": 58.6, "1000 K": 71.3}, "isochoric_heat_capacity_J_per_K_mol_atoms": {"50 K": 11.2, "100 K": 17.9, "200 K": 22.5, "298 K": 23.8, "600 K": 24.6, "1000 K": 24.8}, "isochoric_specific_heat_at_298_K_J_per_g_K": 0.298, "mean_on_site_force_constant_N_per_m": {"Ag": 36, "La": 113, "S": 93}, "rms_displacement_along_one_axis_at_298_K_Å": {"Ag": 0.155, "La": 0.095, "S": 0.11}, "rms_displacement_along_one_axis_at_0_K_Å": {"Ag": 0.053, "La": 0.037, "S": 0.054}, "rms_displacement_by_axis_at_298_K_Å": {"Ag": {"c": 0.152, "perpendicular to c": 0.156}, "La": {"c": 0.096, "perpendicular to c": 0.094}, "S": {"c": 0.11, "perpendicular to c": 0.11}}}, "ground_state": {"method": "r²SCAN", "program": "dft", "energy_above_hull_meV_per_atom": 37, "magnetic_order": "none"}, "notes_on_the_results": {"notes": ["The zone's boundary is listed only where a wave doubles the cell. The softest mode there has 79% of its kinetic energy on Ag and 11% on La, and moves the atoms mostly perpendicular to c. Ag moves furthest."]}, "run_times": {"this_property": ["r²SCAN single point (14 atoms, 128 k-points): 24 s on 4 vCPUs (AMD EPYC).", "r²SCAN single point, 63 runs: from 18 s (14 atoms, 128 k-points) to 59 s (28 atoms, 64 k-points) on 16 vCPUs (AMD EPYC), summing to 44 min.", "r²SCAN DFPT permittivity and Born charges with their ground state (14 atoms, 4×4×4 k-mesh, further k-points of its own for the field's response): 61 s on 16 vCPUs (AMD EPYC).", "phonopy, phonon spectrum and thermal properties from given force constants (14 atoms): 5 s on 4 vCPUs (AMD EPYC).", "phonopy, phonon density of states from given force constants (14 atoms): 3 s on 4 vCPUs (AMD EPYC).", "phonopy, phonon dispersion from given force constants (14 atoms): 2 s on 4 vCPUs (AMD EPYC).", "Together these used 12 vCPU-hours."]}}